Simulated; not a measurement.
{"formula": "Si2ON2", "space_group": "Cmc2_1", "property": "a dopant's or impurity's charge states, levels and formation energy", "of": {"defect": "Cd on Si's site"}, "series": ["Guests on Si's site in Si2ON2 (Cmc2_1)", "Cd on Si's site in different crystals"], "results": {"r²SCAN": {"method": {"name": "r²SCAN supercell at one k-point, searched from several starting structures in PBEsol, corrected for its size, and set against HSE06's band edges, with the energies of the states that are stable or nearly so from a larger supercell of 160 atoms", "program": "VASP 6.6.1 for the supercells and the alignment of the band edges, and our DFT code for the host's permittivities, gap in HSE06 and competing phases, with our own scripts for the search, the relaxations and the size correction", "known_error": "As it's run here, against 16 measured levels of s and p elements on a site (12 in Si or Ge), this method was 0.09 eV off on average, or 7% of the gap (34% at worst), where guessing mid-gap is 31% off. That passed our mark. It gave no value for 2 more. The tests of the method as it's run here weren't blind: the calculation, and our rules for which values count, were refined after results on those cases had been seen, though nothing was fitted to them. Localised holes have come out as much as 0.8 eV too deep, which for Zn in Ga₂O₃ was 108% of the measured depth. Formation energies were checked only for 8 interstitial 3d metals in Si, and were 0.43 eV (16%) from measured ones on average, and mostly too low.", "formation_energies": "They are VASP's, all lowered by 0.20 eV, which is our DFT code's difference from it on single points at a charge of −2, each with its own elements. That is because VASP's PAW files here are lighter."}, "values": {"host_band_gap_in_HSE06_eV": 6.62, "stable_charges": null, "transition_levels": [{"charges": "0/-1", "above_valence_band_eV": null, "below_conduction_band_eV": null}, {"charges": "-1/-2", "rests_on": "the carrier's orbital in the distorted cell without it, which avoids self-interaction", "above_valence_band_eV": 2.56, "below_conduction_band_eV": 4.06, "kind": "hole localised at the defect"}, {"charges": "-2/-4", "above_valence_band_eV": 6.1, "below_conduction_band_eV": 0.52}], "formation_energy_with_fermi_level_at_valence_band_top_eV": {"0": null, "-1": 8.83, "-2": 11.39, "-3": 18.23, "-4": 23.58}, "formation_energy_with_fermi_level_in_mid_gap_eV": 4.77, "growth_for_these_energies": {"favours_the_defect": "most", "chemical_potentials_from_elements_at_0_K_eV": {"Cd": 0.0, "Si": -1.69}, "in_equilibrium_with": ["elemental Cd", "N₂ gas at 1000 K and 1 bar", "solid SiO₂ from the Materials Project"]}, "unpaired_electrons": {"-1": 1, "-2": 0, "-4": 0}, "capture_of_a_carrier": {"charge_before": -1, "captures": "electron", "zero_phonon_line_eV": 4.06, "relaxation_energy_eV": 0.91, "mean_phonon_energy_meV": 96, "huang_rhys_factor": 9.5, "classical_barrier_to_nonradiative_capture_eV": 2.73, "emission_peak_if_radiative_eV": 3.15, "emission_width_at_300_K_eV": 0.71}}, "bader_charges": {"method": "Bader's partition of r²SCAN's density in our DFT code, on VASP's structures and spins, in units of e. They are usually much smaller than formal charges.", "by_the_cell's_charge": {"+4": {"guest": 1.31, "atom_that_it_replaces": 3.26, "nearest_neighbours": [{"element": "O", "count": 4, "mean_charge": -1.61, "in_the_perfect_crystal": -1.7}, {"element": "N", "count": 2, "mean_charge": -2.34, "in_the_perfect_crystal": -2.41}]}, "+2": {"guest": 1.24, "atom_that_it_replaces": 3.26, "nearest_neighbours": [{"element": "O", "count": 2, "mean_charge": -1.58, "in_the_perfect_crystal": -1.7}, {"element": "N", "count": 3, "mean_charge": -2.31, "in_the_perfect_crystal": -2.41}]}, "−2": {"guest": 1.16, "atom_that_it_replaces": 3.26, "nearest_neighbours": [{"element": "O", "count": 1, "mean_charge": -1.53, "in_the_perfect_crystal": -1.7}, {"element": "N", "count": 3, "mean_charge": -2.27, "in_the_perfect_crystal": -2.41}]}, "−4": {"guest": 0.72, "atom_that_it_replaces": 3.26, "nearest_neighbours": [{"element": "Si", "count": 1, "mean_charge": 2.25, "in_the_perfect_crystal": 3.26}, {"element": "N", "count": 3, "mean_charge": -2.3, "in_the_perfect_crystal": -2.41}]}}}, "second_code": {"method": "Our DFT code repeated the stable states in r²SCAN as single points on VASP's structures and spins, with its own PAW files and its own energies of the elements. It then searched each for a lower electronic state, with the spin free and the atoms held. The structures, the band edges, any change in a larger supercell and any hydrogen-like estimate are taken from the first calculation, so those aren't checked. For a localised carrier only the closed shell at its structure was repeated, since its energy is taken from that.", "levels_above_valence_band": {"(−1/−2)": {"VASP_eV": 2.56, "dft_eV": 2.54, "difference_as_percent_of_the_gap": -0.3}, "(−2/−4)": {"VASP_eV": 6.1, "dft_eV": 6.12, "difference_as_percent_of_the_gap": 0.4}}, "formation_energy_from_the_elements_in_mid_gap": {"VASP_eV": 6.66, "dft_eV": 6.46, "difference_as_percent": -2.9}, "search_by_charge": {"+4": "It found no state more than 0.05 eV lower.", "+2": "It found no state more than 0.05 eV lower.", "−2": "It found no state more than 0.05 eV lower.", "−4": "It found no state more than 0.05 eV lower."}}}, "HSE06": {"method": {"name": "HSE06 supercell at one k-point, with the atoms relaxed from where r²SCAN left them after a search in PBEsol, and also from where the other hybrid did, and corrected for its size, with r²SCAN's changes of energy in a larger supercell of 160 atoms", "program": "Our DFT code, after the semilocal runs in VASP 6.6.1, with our own scripts for the search, the relaxations and the size correction", "known_error": "As it's run here, against 18 measured levels of s and p elements on a site (13 in Si or Ge), this method was 0.08 eV off on average, or 9% of the gap (36% at worst), and mostly too high, where guessing mid-gap is 32% off. That passed our mark. The tests of the method as it's run here weren't blind: the calculation, and our rules for which values count, were refined after results on those cases had been seen, though nothing was fitted to them. It usually binds a localised hole less deeply than the study in r²SCAN does."}, "values": {"host_band_gap_eV": 6.6, "stable_charges": null, "transition_levels": [{"charges": "+4/+2", "above_valence_band_eV": null, "below_conduction_band_eV": null}, {"charges": "+2/0", "above_valence_band_eV": 0.88, "below_conduction_band_eV": 5.72}, {"charges": "0/-1", "above_valence_band_eV": 1.26, "below_conduction_band_eV": 5.33}, {"charges": "-1/-2", "above_valence_band_eV": 1.93, "below_conduction_band_eV": 4.67}, {"charges": "-2/-4", "above_valence_band_eV": 6.07, "below_conduction_band_eV": 0.52}], "capture_of_a_carrier": {"charge_before": -1, "captures": "electron", "zero_phonon_line_eV": 4.67, "relaxation_energy_eV": 0.69, "mean_phonon_energy_meV": 105, "huang_rhys_factor": 6.6, "classical_barrier_to_nonradiative_capture_eV": 5.68, "emission_peak_if_radiative_eV": 3.97, "emission_width_at_300_K_eV": 0.65}}}, "DD-RSH-CAM": {"method": {"name": "DD-RSH-CAM supercell at one k-point, with the atoms relaxed from where r²SCAN left them after a search in PBEsol, and also from where the other hybrid did, and corrected for its size, with r²SCAN's changes of energy in a larger supercell of 160 atoms", "program": "Our DFT code, after the semilocal runs in VASP 6.6.1, with our own scripts for the search, the relaxations and the size correction", "known_error": "As it's run here, against 16 measured levels of s and p elements on a site (13 in Si or Ge), this method was 0.10 eV off on average, or 10% of the gap (42% at worst), and mostly too high, where guessing mid-gap is 31% off. That passed our mark. It gave no value for 2 more. The tests of the method as it's run here weren't blind: the calculation, and our rules for which values count, were refined after results on those cases had been seen, though nothing was fitted to them. Localised holes have come out over 1 eV too deep, which for Li in MgO is over 150% of the measured depth."}, "values": {"host_band_gap_eV": 8.13, "stable_charges": [4, 2, 0, -1, -2, -4], "further_charges_may_be_stable": true, "transition_levels": [{"charges": "+4/+2", "above_valence_band_eV": 0.93, "below_conduction_band_eV": 7.2}, {"charges": "+2/0", "above_valence_band_eV": 1.7, "below_conduction_band_eV": 6.43}, {"charges": "0/-1", "above_valence_band_eV": 2.32, "below_conduction_band_eV": 5.8}, {"charges": "-1/-2", "above_valence_band_eV": 3.08, "below_conduction_band_eV": 5.05}, {"charges": "-2/-4", "above_valence_band_eV": 7.21, "below_conduction_band_eV": 0.91}], "capture_of_a_carrier": {"charge_before": -1, "captures": "electron", "zero_phonon_line_eV": 5.05, "relaxation_energy_eV": 1.18, "mean_phonon_energy_meV": 97, "huang_rhys_factor": 12.2, "classical_barrier_to_nonradiative_capture_eV": 3.18, "emission_peak_if_radiative_eV": 3.87, "emission_width_at_300_K_eV": 0.81}}}}, "agreement": "This defect has no settled list of stable charges in r²SCAN or HSE06, so the functionals aren't compared on those, or on whether it has donor or acceptor levels. Of the levels that can be compared, (−1/−2) differs most: r²SCAN, HSE06 and DD-RSH-CAM put it 39%, 29% and 38% of the way up their gaps, and differ by 10% of the gap. Levels that aren't settled in r²SCAN and HSE06 are left out of this comparison, and may differ more. These results aren't independent: the hybrids start from r²SCAN's structures and spins, or from each other's, and try no other charge, and r²SCAN takes HSE06's band edges.", "formation_energy_from_the_elements_in_mid_gap": {"about": "The guest comes from its element at 0 K, and any atom that it replaces returns to its own, so no compound limits their chemical potentials. The Fermi level is in the middle of HSE06's gap, and each method has its own lowest charge there. The elements have r²SCAN's structures and magnetic orders in each method, but for weak moments and moves worth under 0.05 eV, and any change that r²SCAN found in a larger supercell is added in each. Unless it's noted otherwise, the r²SCAN and rev-vdW-DF2 values are VASP's, shifted by our DFT code's difference from it on single points in r²SCAN. The HSE06 value comes from the same code and supercells as its levels, with no dispersion forces. The rev-vdW-DF2 value comes from single points in VASP on r²SCAN's structures and spins, at each charge within 0.5 eV of the lowest in r²SCAN. HSE06's and rev-vdW-DF2's formation energies haven't been checked against measurements.", "r²SCAN": {"program": "VASP, shifted towards our DFT code", "charge": -2, "energy_eV": 6.46}, "HSE06": {"program": "our DFT code", "charge": -2, "energy_eV": 6.55, "by_charge_with_fermi_level_at_valence_band_top_eV": {"+2": 8.19, "0": 9.95, "−1": 11.22, "−2": 13.15, "−4": 25.3}}, "rev-vdW-DF2": {"program": "VASP, shifted towards our DFT code", "charge": -2, "energy_eV": 5.99}, "agreement": {"on_the_sign": "they agree", "spread_eV": 0.56, "spread_as_percent_of_the_mean_size": 9}}, "explaining_quantities": {"about": "These are for the first supercell, and the charges that came out stable, except those whose energy is only an estimate. Each functional relaxes from the last one's structure, and stops once it's predicted to gain under 8 meV more (16 in r²SCAN, after its first step), so distances may be a few hundredths of an Å off its own minimum, or still the last one's. One k-point can split bonds that should be equal, by as much as 6% for a soft centre in a narrow gap, and so a splitting of that size doesn't show a real distortion. A guest's move off its site may be false too. Orbitals are Kohn–Sham ones at the supercell's one k-point, which misses the band edges, and count from that functional's own valence-band top with no correction for the cell's charge, so they aren't transition levels. The nearest atoms needn't all be bonded.", "host_band_edges_on_r²SCAN's_structure_with_the_mean_potentials_aligned": {"r²SCAN": {"valence_band_top_eV": 0.0, "conduction_band_bottom_eV": 5.63}, "HSE06": {"valence_band_top_eV": -0.72, "conduction_band_bottom_eV": 5.9}}, "host_static_permittivity_in_r²SCAN_principal_values": [5.4, 6.1, 6.5], "r²SCAN": {"moments_and_shares": "within VASP's atomic spheres", "nearest_atoms_of_the_replaced_atom_Å": {"O": [1.62], "N": [1.72, 1.72, 1.73]}, "by_charge": {"+4": {"is_settled": false, "nearest_atoms_Å": {"O": [2.25, 2.38, 2.44, 2.49], "N": [2.42, 2.73]}, "guest_off_its_site_Å": 2.94, "largest_move_of_a_host_atom_Å": 1.93, "the_cell's_moment_μB": 0, "highest_filled_orbital": {"eV": 0.21, "percent_on_the_guest": 4}, "lowest_empty_orbital": {"eV": 2.54, "percent_on_the_guest": 3}}, "+2": {"is_settled": false, "nearest_atoms_Å": {"O": [2.11, 2.5], "N": [2.18, 2.47, 2.61]}, "guest_off_its_site_Å": 2.13, "largest_move_of_a_host_atom_Å": 1.34, "the_cell's_moment_μB": 0, "highest_filled_orbital": {"eV": 0.37, "percent_on_the_guest": 2}, "lowest_empty_orbital": {"eV": 1.93, "percent_on_the_guest": 0}}, "-1": {"is_settled": false, "nearest_atoms_Å": {"O": [2.01], "N": [2.07, 2.15, 2.23]}, "guest_off_its_site_Å": 0.45, "largest_move_of_a_host_atom_Å": 0.88, "percent_of_the_trapped_carrier_on_the_guest": 6}, "-2": {"is_settled": false, "nearest_atoms_Å": {"O": [2.06], "N": [2.1, 2.16, 2.16]}, "guest_off_its_site_Å": 0.3, "largest_move_of_a_host_atom_Å": 0.86, "the_cell's_moment_μB": 0, "highest_filled_orbital": {"eV": 0.88, "percent_on_the_guest": 16}, "lowest_empty_orbital": {"eV": 6.14, "percent_on_the_guest": 6}}, "-4": {"is_settled": false, "nearest_atoms_Å": {"N": [2.19, 2.24, 2.3], "Si": [2.42]}, "guest_off_its_site_Å": 0.83, "largest_move_of_a_host_atom_Å": 2.65, "the_cell's_moment_μB": 0, "highest_filled_orbital": {"eV": 1.56, "percent_on_the_guest": 23}, "lowest_empty_orbital": {"eV": 5.91, "percent_on_the_guest": 16}}}}, "HSE06": {"moments_and_shares": "Hirshfeld's and Voronoi's, in our DFT code", "nearest_atoms_of_the_replaced_atom_Å": {"O": [1.62], "N": [1.72, 1.72, 1.73]}, "by_charge": {"+4": {"is_settled": false, "nearest_atoms_Å": {"O": [2.22, 2.41, 2.44, 2.47], "N": [2.39, 2.76]}, "guest_off_its_site_Å": 2.92, "largest_move_of_a_host_atom_Å": 1.94, "the_cell's_moment_μB": 0, "highest_filled_orbital": {"eV": 0.12, "percent_on_the_guest": 3}, "lowest_empty_orbital": {"eV": 3.68, "percent_on_the_guest": 3}}, "+2": {"is_settled": false, "nearest_atoms_Å": {"O": [2.08, 2.51], "N": [2.14, 2.48, 2.59]}, "guest_off_its_site_Å": 2.12, "largest_move_of_a_host_atom_Å": 1.36, "the_cell's_moment_μB": 0, "highest_filled_orbital": {"eV": 0.34, "percent_on_the_guest": 2}, "lowest_empty_orbital": {"eV": 3.29, "percent_on_the_guest": 0}}, "0": {"is_settled": false, "nearest_atoms_Å": {"O": [1.98], "N": [2.06, 2.14, 2.24]}, "guest_off_its_site_Å": 0.49, "largest_move_of_a_host_atom_Å": 0.84, "the_cell's_moment_μB": 2, "moment_on_the_guest_μB": 0.1, "highest_filled_orbital": {"eV": 0.23, "percent_on_the_guest": 5}, "lowest_empty_orbital": {"eV": 1.47, "percent_on_the_guest": 7}}, "-1": {"is_settled": false, "nearest_atoms_Å": {"O": [2.0], "N": [2.06, 2.13, 2.14]}, "guest_off_its_site_Å": 0.34, "largest_move_of_a_host_atom_Å": 0.79, "the_cell's_moment_μB": 1, "moment_on_the_guest_μB": 0.09, "highest_filled_orbital": {"eV": 0.54, "percent_on_the_guest": 8}, "lowest_empty_orbital": {"eV": 1.61, "percent_on_the_guest": 10}}, "-2": {"is_settled": false, "nearest_atoms_Å": {"O": [2.03], "N": [2.08, 2.13, 2.14]}, "guest_off_its_site_Å": 0.29, "largest_move_of_a_host_atom_Å": 0.82, "the_cell's_moment_μB": 0, "highest_filled_orbital": {"eV": 0.84, "percent_on_the_guest": 10}, "lowest_empty_orbital": {"eV": 7.12, "percent_on_the_guest": 3}}, "-4": {"is_settled": false, "nearest_atoms_Å": {"N": [2.18, 2.22, 2.28], "Si": [2.43]}, "guest_off_its_site_Å": 0.8, "largest_move_of_a_host_atom_Å": 2.65, "the_cell's_moment_μB": 0, "highest_filled_orbital": {"eV": 1.7, "percent_on_the_guest": 21}, "lowest_empty_orbital": {"eV": 6.85, "percent_on_the_guest": 12}}}}, "DD-RSH-CAM": {"moments_and_shares": "Hirshfeld's and Voronoi's, in our DFT code", "nearest_atoms_of_the_replaced_atom_Å": {"O": [1.61], "N": [1.72, 1.72, 1.73]}, "by_charge": {"+4": {"nearest_atoms_Å": {"O": [2.19, 2.4, 2.44, 2.58], "N": [2.4]}, "guest_off_its_site_Å": 2.85, "largest_move_of_a_host_atom_Å": 1.94, "the_cell's_moment_μB": 0, "highest_filled_orbital": {"eV": 0.04, "percent_on_the_guest": 2}, "lowest_empty_orbital": {"eV": 5.4, "percent_on_the_guest": 6}}, "+2": {"nearest_atoms_Å": {"O": [2.07, 2.6], "N": [2.15, 2.45]}, "guest_off_its_site_Å": 2.11, "largest_move_of_a_host_atom_Å": 1.42, "the_cell's_moment_μB": 0, "highest_filled_orbital": {"eV": 0.28, "percent_on_the_guest": 1}, "lowest_empty_orbital": {"eV": 5.32, "percent_on_the_guest": 0}}, "0": {"nearest_atoms_Å": {"O": [1.96], "N": [2.1, 2.11, 2.24]}, "guest_off_its_site_Å": 0.45, "largest_move_of_a_host_atom_Å": 0.86, "the_cell's_moment_μB": 2, "moment_on_the_guest_μB": 0.04, "highest_filled_orbital": {"eV": 0.26, "percent_on_the_guest": 5}, "lowest_empty_orbital": {"eV": 3.78, "percent_on_the_guest": 3}}, "-1": {"nearest_atoms_Å": {"O": [1.98], "N": [2.06, 2.12, 2.26]}, "guest_off_its_site_Å": 0.46, "largest_move_of_a_host_atom_Å": 0.86, "the_cell's_moment_μB": 1, "moment_on_the_guest_μB": 0.02, "highest_filled_orbital": {"eV": 0.62, "percent_on_the_guest": 8}, "lowest_empty_orbital": {"eV": 4.18, "percent_on_the_guest": 2}}, "-2": {"nearest_atoms_Å": {"O": [2.02], "N": [2.08, 2.12, 2.13]}, "guest_off_its_site_Å": 0.27, "largest_move_of_a_host_atom_Å": 0.81, "the_cell's_moment_μB": 0, "highest_filled_orbital": {"eV": 0.84, "percent_on_the_guest": 9}, "lowest_empty_orbital": {"eV": 8.71, "percent_on_the_guest": 2}}, "-4": {"nearest_atoms_Å": {"N": [2.18, 2.22, 2.28], "Si": [2.47]}, "guest_off_its_site_Å": 0.79, "largest_move_of_a_host_atom_Å": 2.74, "the_cell's_moment_μB": 0, "highest_filled_orbital": {"eV": 1.93, "percent_on_the_guest": 23}, "lowest_empty_orbital": {"eV": 8.45, "percent_on_the_guest": 10}}}}}, "structure": {"host": {"relaxed_in": "r²SCAN", "relaxed_by": "our DFT code", "cell": {"a": 8.885, "b": 5.501, "c": 4.856}, "sites": [["Si", "8b", 0.1768, 0.1507, 0], ["O", "4a", 0, 0.2111, 0.0515], ["N", "8b", 0.2182, 0.1241, 0.6551]], "starting_structure": "a measured one from the Crystallography Open Database"}, "defect_in_r²SCAN": {"supercell_vectors_Å": [[8.885, -5.501, 0.0], [-8.885, -5.501, 0.0], [0.0, -5.501, -9.712]], "the_16_nearest_atoms_from_the_guest_by_charge_Å": {"+4, not settled": [["O", 0.0, 2.25, 0.0], ["O", -0.15, -2.37, 0.16], ["N", -2.1, 0.96, 0.71], ["O", -0.16, 0.34, -2.41], ["O", 0.01, 0.7, 2.39], ["N", 2.23, -1.39, 0.73], ["N", 2.35, 1.5, 0.79], ["Si", -1.58, 2.47, -0.09], ["N", 2.41, -0.18, -1.68], ["Si", 2.95, 0.01, -0.07], ["Si", -1.67, 0.91, 2.39], ["Si", -3.08, -0.24, -0.02], ["Si", 1.56, 1.22, 2.42], ["Si", 1.44, -2.8, -0.02], ["N", -2.65, -0.39, -1.7], ["Si", -1.78, 0.85, -2.53]], "+2, not settled": [["O", -0.5, -0.93, 1.83], ["N", 1.55, -1.39, -0.63], ["N", 2.02, 1.33, -0.46], ["O", -0.42, 2.29, -0.9], ["N", -2.2, -1.35, -0.37], ["Si", -2.0, -1.25, 1.39], ["Si", 2.55, -0.22, -1.22], ["Si", 1.13, 2.58, -1.24], ["N", -2.83, 1.35, -0.39], ["Si", 1.2, -2.89, -1.25], ["Si", -3.18, -0.15, -1.16], ["O", -0.35, -3.3, -0.95], ["O", -0.32, -0.86, -3.34], ["N", 2.46, -1.28, 2.11], ["Si", -2.03, 2.65, -1.18], ["Si", 2.59, 2.32, 0.8]], "-1, not settled": [["O", -1.73, 0.64, 0.79], ["N", 0.81, -0.45, -1.85], ["N", 1.67, 1.03, 0.87], ["N", 0.56, -1.98, 0.87], ["Si", -3.0, -0.11, 0.2], ["Si", 1.72, 0.81, -2.39], ["Si", 1.76, 2.49, 0.08], ["N", 1.31, 2.32, -1.6], ["Si", 0.37, -1.93, -2.41], ["Si", 1.78, 0.85, 2.51], ["Si", 0.34, -1.91, 2.57], ["O", -1.2, -2.22, -2.1], ["N", 0.81, -0.41, 3.24], ["Si", 1.62, -3.04, 0.04], ["N", -3.17, -0.35, -1.52], ["N", -3.14, -1.71, 0.87]], "-2, not settled": [["O", -1.78, 0.81, 0.62], ["N", 0.66, -0.31, -1.97], ["N", 0.38, -1.97, 0.8], ["N", 1.64, 1.16, 0.8], ["Si", -3.05, 0.03, 0.12], ["Si", 0.23, -1.83, 2.43], ["Si", 1.61, 0.93, -2.47], ["Si", 0.28, -1.82, -2.48], ["Si", 1.7, 0.93, 2.43], ["Si", 1.69, 2.61, 0.01], ["N", 1.24, 2.45, -1.68], ["N", 0.72, -0.32, 3.16], ["Si", 1.46, -2.92, 0.02], ["O", -1.3, -2.14, -2.22], ["N", -3.26, -0.24, -1.6], ["N", -3.2, -1.58, 0.81]], "-4, not settled": [["N", 1.81, 1.03, 0.7], ["N", 1.06, -0.41, -1.93], ["N", 1.06, -1.92, 0.71], ["Si", -2.4, -0.28, -0.12], ["O", -1.78, 1.6, 2.05], ["Si", 0.79, -1.97, 2.32], ["Si", 2.08, 0.8, 2.3], ["Si", 2.1, 2.45, -0.07], ["Si", 0.77, -1.91, -2.54], ["Si", 2.02, 0.78, -2.49], ["N", 1.15, -0.44, 3.1], ["N", -2.73, -1.85, 0.67], ["N", 1.69, 2.33, -1.76], ["N", -2.83, -0.52, -1.82], ["O", -0.8, -2.33, -2.35], ["Si", 2.02, -2.99, -0.08]]}}}, "notes": {"on all the methods": ["Charges from +4 to −4 were calculated, in a supercell of 80 atoms whose images lie 10.4 Å apart. There, at one mean-value k-point, away from Γ, VASP relaxed 159 defect structures with PBEsol, and then, with r²SCAN, the best at each charge that the defect held. A relaxation stops, often at its first step in the second functional, once it is predicted to gain under 4 meV more in the first or 8 meV in the second (16 after its first step), and that gain is counted. One that runs out of steps may have up to 50 meV left. The size correction (after Kumagai and Oba) uses a static permittivity of 5.4 to 6.5 by axis. Of the structures in PBEsol, 72 began from random distortions, at charges of +4, +3, +2, +1, 0, −1, −2 and −4, and 16 of these came to no usable end. Where PBEsol left other forms near the best there, the lowest few were relaxed in r²SCAN too. Last, 16 in PBEsol began from the best structure of a nearby charge. That stage found no clearly lower state that is counted.", "Only the nearest neighbours are listed, so longer bonds may be left out.", "Every value leaves out spin–orbit coupling, which in r²SCAN hardly changes the host's gap.", "The host was relaxed with its symmetry kept. On a coarser k-mesh that both codes took, VASP's gap with the supercell's PAW files differs from our DFT code's in HSE06 by +0.005 eV (+0.1%), and in DD-RSH-CAM by +0.015 eV (+0.2%).", "DD-RSH-CAM's share of exact exchange comes from the electronic permittivity in r²SCAN, and wasn't made self-consistent. Fitted to the screening in the random-phase approximation on r²SCAN's bands, its inverse range is 1.41 Å⁻¹.", "The search can still miss a lower structure. In 91 settled defects of a random sample, twelve further random starting structures at each charge that they held lowered the least energy at some Fermi level by over 0.1 eV in 11, in r²SCAN's first supercell. The median of those falls was 0.4 eV (17% of the gap), and the largest 1.9 eV. Counting unstable charges too, 27 of 424 states fell by over 0.1 eV. This record's values include no such further random structures.", "To scale any error here, 0.1 eV is 1.5% of this crystal's gap in HSE06. The tests and other runs of ours that the methods' notes cite mostly used earlier builds of the programs."], "on r²SCAN": ["Aligned by the mean electrostatic potential, HSE06's valence-band top lies 0.72 eV below r²SCAN's, and its conduction-band bottom 0.27 eV above r²SCAN's, whose gap is 5.63 eV with the supercell's settings. Unless it is said below, a deep level stays put while those edges move, so its depth changes by that edge's shift.", "With r²SCAN, VASP also relaxed the states that are stable or nearly so in a larger supercell, of 160 atoms whose images lie 13.2 Å apart, and corrected them likewise. That changed their energies by +0.20 eV at +4, 0.00 eV at +2, −0.07 eV at −1, −0.03 eV at −1 with the hole trapped, −0.10 eV at −1 with the hole trapped in another way, −0.19 eV at −2, −0.17 eV at −3 and +0.25 eV at −4. The results include those changes, while the structures and the relaxation that follows a capture are the first cell's. Any other charge takes the change of the nearest one that was repeated without a trapped carrier. Counting from the valence-band top, the first cell alone gave (+4/+2) unsettled at 0.26 eV; (+2/−1) unsettled at 0.84 eV; (−1/−2) at 2.65 eV; (−2/−4) at 5.88 eV. A still larger cell might move (−2/−4) and the formation energy by up to as much again, either way.", "At the level (−1/−2) the hole is localised on a single N (one with 1 Cd and 2 Si neighbours). Its energy is taken from the orbital that it empties, in the distorted cell with that orbital filled, since r²SCAN would spread it out, and moves with the valence-band top from r²SCAN to HSE06. The level (−2/−4) takes more than one electron at once (negative U), and there the charge −3 lies 0.74 eV higher.", "At a charge of −2, it has 1 O at 2.06 Å and 3 N at 2.10 to 2.16 Å, where Si had 1 O at 1.62 Å and 3 N at 1.72 Å, and lies 0.3 Å off the site, and one O atom has moved 0.9 Å away from the defect's site. At a charge of −4, it has 3 N at 2.19 to 2.30 Å and 1 Si at 2.42 Å, where Si had 1 O at 1.62 Å and 3 N at 1.72 Å (of which 1 O is now 3.15 Å away), and lies 0.8 Å off the site, and one O atom has moved 2.7 Å away from the defect's site. At a charge of +2, it has 2 O at 2.11 to 2.50 Å and 3 N at 2.18 to 2.61 Å, where Si had 1 O at 1.62 Å and 3 N at 1.72 Å (of which 2 N are now 3.48 to 3.81 Å away), and lies 2.1 Å off the site, and one N atom has moved 1.3 Å off its site, and two N have formed a bond of 1.26 Å. At a charge of +4, it has 4 O at 2.25 to 2.49 Å and 2 N at 2.42 to 2.73 Å, where Si had 1 O at 1.62 Å and 3 N at 1.72 Å (of which 3 N are now 2.90 to 4.55 Å away), and lies 2.9 Å off the site, and one N atom has moved 1.9 Å off its site, and two N have formed a bond of 1.31 Å. At a charge of −1 the defect has the localised hole. 68% of its orbital is on one N, with 7% on another N and 6% on one Cd nearby. The first N's 2 bonds to Si, of 1.64 Å, lengthen by 0.07 Å, and its bond to Cd, of 2.16 Å, lengthens by 0.08 Å.", "At a charge of −1 the defect can capture an electron from the conduction-band bottom, which frees 4.06 eV. The atoms then move, by 2.2 amu^½ Å in mass-weighted distance, and give 0.91 eV to phonons, so the emission peaks at 3.15 eV. Of that relaxation, 0.31 eV is the correction for the cell's size, mostly for the ions' polarisation beyond it. The motion and its forces are only those within the cell. By the forces that set off that motion, the phonons' mean energy is 96 meV, and so the Huang–Rhys factor is 9.5. That makes the band 0.69 eV wide at half its height in the cold, and 0.71 eV at 300 K. The two states' parabolas cross 2.7 eV up, which is the classical barrier to capture without light. Any error in HSE06's gap passes into these energies. Stiff modes rule the phonons' mean energy, so the Huang–Rhys factor is a lower bound. The electron is taken from its band's edge, though by this method it first traps itself in this crystal, by perhaps 0.17 eV, which would lower the zero-phonon line by as much. In our tests of an earlier version of this method in GaN, emission peaks were 0.15 to 0.9 eV too low, or 4 to 26% of its gap.", "The search stops at a charge of −4, though the defect may have room for more electrons. So a level may be missing, and the formation energy too high where the Fermi level is high.", "These further numbers aren't settled. States at a charge of +3, +1 and 0 aren't counted, since this method can't put a further, loosely held hole on the same footing as the trapped first one. If they are counted, then by r²SCAN's own states, at +4, +3, +2, +1, 0, −1, −2, −3 and −4, without the trapped one, the metastable (+4/+3) lies 0.55 eV above the valence-band top, (+2/0) lies 0.62 eV above the valence-band top, the metastable (+2/+1) lies 0.66 eV above the valence-band top and (0/−1) lies 1.49 eV above the valence-band top.", "By this method a hole also traps itself in the perfect crystal, by 0.26 eV, so no more than the rest of its depth binds it to the defect. Whether a charge more positive than 0 is stable isn't known, since that turns on an energy that this method can't give.", "These numbers aren't settled, and are only for information. The charges that came out stable are +4, +2, −1, −2 and −4. With the Fermi level at the valence-band top, the formation energy came out at 6.09 eV at a charge of +4, 6.41 eV at +2 and 8.58 eV or less at 0. A bound isn't a run's energy, but that of the next charge with a weakly bound carrier added. Counted from the valence-band top, the runs put the level (+4/+2) at 0.16 eV and the level (+2/−1) at 0.81 eV.", "N₂ and O₂ are taken as no richer than at 1000 K and 1 bar, and all else is at 0 K. With the Fermi level less than 0.92 eV below the conduction-band bottom its energy is below zero, so it would form until it had pushed the Fermi level back.", "The supercell's shape and volume were held, and the strain around this Cd reaches its images, so the formation energies may be too high or too low.", "The size correction reaches 4.3 eV in the first supercell, so the energy at a charge of −3 and −4 is less sure. HSE06 often makes so wide a gap too narrow, by a few tenths of an eV or, in the widest, by over 2 eV, so levels may lie further from one edge or both than is given, and one just inside the true gap may be missed. The edges' error also passes into the formation energies of charged states, and of those with a shallow or localised carrier.", "The chemical potentials rest on energies at 0 K in r²SCAN, by our DFT code, of the elements, the host and any competing phases, each relaxed within its symmetry and searched for lower magnetic states in small cells. Those phases were picked from lists of known and predicted crystals by earlier calculations and learned potentials' estimates, so one may have been missed. Unmeasured cells that seem to be only the host with a little of the guest weren't counted.", "Between the charges +4 and +2 this Cd's Bader charge changes by only 0.07 e, so the carriers that make that difference probably lie mostly on the host's atoms.", "Between the charges +2 and −2 this Cd's Bader charge changes by only 0.08 e, so the carriers that make that difference probably lie mostly on the host's atoms.", "At a charge of +2 and +4 it has moved so far that it is really an interstitial beside a vacancy.", "This Cd has no valence electron left to give once the defect's charge is −2, so at +2 and +4 the further holes are on the host's atoms."], "on HSE06": ["Our DFT code then relaxed the perfect cell and eleven of the defect's structures in HSE06, on the same lattice. The perfect cell's atoms hardly moved. The valence-band top and the gap of 6.60 eV are HSE06's by our DFT code for the crystal's own cell, whose atoms were relaxed likewise, but on a k-mesh and with its symmetry kept. That narrowed the gap by 0.02 eV.", "At each structure's end our DFT code searched for a lower electronic state, with the net spin free. The atoms were held in that search, so it can miss a state that is lower only once they have moved. For the states that count it found none more than 0.03 eV lower.", "At a charge of +4 the defect was also relaxed from the structure and spin that it has in DD-RSH-CAM, which gave no clearly lower state that it holds tightly.", "With r²SCAN, VASP also relaxed the states that are stable or nearly so in a larger supercell, of 160 atoms whose images lie 13.2 Å apart, and corrected them likewise. That changed their energies by +0.20 eV at +4, 0.00 eV at +2, −0.10 eV at −1, −0.19 eV at −2, −0.17 eV at −3 and +0.25 eV at −4. HSE06 wasn't run in that cell, and its energies at those charges are given the same changes. A still larger cell might move a level by up to as much again, either way. Any other charge takes the change of the nearest one that was repeated without a trapped carrier. Where its own hole is spread and not trapped, that state takes the change of the one without it.", "As the Fermi level rises through the gap, the defect's charge seems to go from +4 to +2, then 0, then −1, then −2, then −4. (+4/+2) isn't settled: at a charge of +3, its electron might trap itself in so polar a crystal, and no distortion that would trap it was calculated. Whatever that state's energy, the charges +4 and +2 cross 0.06 eV above the valence-band top and 6.53 eV below the conduction-band bottom. The charge of +2 may not be stable at all, since the state at a charge of +3 may lie lower. (+2/0) lies 0.88 eV above the valence-band top and 5.72 eV below the conduction-band bottom. It takes more than one electron at once (negative U), and there the charge +1 lies 0.42 eV higher. (0/−1) lies 1.26 eV above the valence-band top and 5.33 eV below the conduction-band bottom. (−1/−2) lies 1.93 eV above the valence-band top and 4.67 eV below the conduction-band bottom. (−2/−4) lies 6.07 eV above the valence-band top and 0.52 eV below the conduction-band bottom. It takes more than one electron at once (negative U), and there the charge −3 lies 0.82 eV higher.", "Counting from the valence-band top, the study from r²SCAN's energies, in HSE06's gap of 6.62 eV on r²SCAN's structure, has (+4/+2) unsettled at 0.16 eV; (+2/−1) unsettled at 0.81 eV; (−1/−2) at 2.56 eV; (−2/−4) at 6.10 eV. That study's energy at a charge of −1 isn't plain r²SCAN's, whose self-interaction tends to spread a carrier. The trapped hole's energy is taken from its orbital, as calculated in the same structure without that carrier. Not all of that study's levels are settled.", "At a charge of −2, it has 1 O at 2.03 Å and 3 N at 2.08 to 2.14 Å, where Si had 1 O at 1.62 Å and 3 N at 1.72 Å, and lies 0.3 Å off the site, and one O atom has moved 0.8 Å away from the defect's site. At a charge of −1, with one unpaired electron and 47% of the atoms' spin on one N, it has 1 O at 2.00 Å and 3 N at 2.06 to 2.14 Å, where Si had 1 O at 1.62 Å and 3 N at 1.72 Å, and lies 0.3 Å off the site, and one O atom has moved 0.8 Å away from the defect's site. At a charge of 0, with two unpaired electrons and 62% of the atoms' spin on two N, it has 1 O at 1.98 Å and 3 N at 2.06 to 2.24 Å, where Si had 1 O at 1.62 Å and 3 N at 1.72 Å, and lies 0.5 Å off the site, and one O atom has moved 0.8 Å away from the defect's site. At a charge of −4, it has 3 N at 2.18 to 2.28 Å and 1 Si at 2.43 Å, where Si had 1 O at 1.62 Å and 3 N at 1.72 Å (of which 1 O is now 3.19 Å away), and lies 0.8 Å off the site, and one O atom has moved 2.7 Å away from the defect's site. At a charge of +2, it has 2 O at 2.08 to 2.51 Å and 2 N at 2.14 to 2.48 Å, where Si had 1 O at 1.62 Å and 3 N at 1.72 Å (of which 2 N are now 3.49 to 3.82 Å away), and lies 2.1 Å off the site, and one N atom has moved 1.4 Å off its site, and two N have formed a bond of 1.24 Å.", "The defect's own relaxation in HSE06 gained 0.05 eV at +4, 0.04 eV at +2, 0.21 eV at +1, 0.13 eV at 0, 0.06 eV at −1, 0.02 eV at −2, 0.02 eV at −3 and 0.02 eV at −4. With self-interaction taken out, the study in r²SCAN traps a hole 2.56 eV from the valence-band top, at a charge of −1. Methods can differ by half an eV or more on such a carrier, even on one structure.", "At a charge of −1 the defect can capture an electron from the conduction-band bottom, which frees 4.67 eV. The atoms then move, by 1.6 amu^½ Å in mass-weighted distance, and give 0.69 eV to phonons, so the emission peaks at 3.97 eV. Of that relaxation, 0.29 eV is the correction for the cell's size, mostly for the ions' polarisation beyond it. The motion and its forces are only those within the cell. By the forces that set off that motion, the phonons' mean energy is 105 meV, and so the Huang–Rhys factor is 6.6. That makes the band 0.63 eV wide at half its height in the cold, and 0.65 eV at 300 K. The two states' parabolas cross 5.7 eV up, which is the classical barrier to capture without light. Any error in HSE06's gap passes into these energies. Stiff modes rule the phonons' mean energy, so the Huang–Rhys factor is a lower bound. This hybrid's light, as it's calculated here, wasn't checked against measurement.", "The search stops at a charge of −4, though the defect may have room for more electrons. So a level may be missing where the Fermi level is high.", "These further numbers aren't settled. A state at a charge of +3 isn't counted, since a carrier is held only weakly or loosely, and a distortion that wasn't calculated might trap it. If it is counted, then by HSE06's own states, at +4, +3, +2, +1, 0, −1, −2, −3 and −4, the metastable (+4/+3) lies 0.63 eV above the valence-band top, and the uncounted state at a charge of +3 misses being stable by 0.57 eV.", "HSE06 often makes so wide a gap too narrow, by a few tenths of an eV or, in the widest, by over 2 eV, so levels may lie further from one edge or both than is given, and one just inside the true gap may be missed.", "The search can miss holes that are trapped on separate anions, and the hybrid was given a further start for them only where its notes say so, on one choice of atoms. So a state with several holes may lie lower than any here, by some tenths of an eV or more, which would move or add levels on the valence band's side.", "At a charge of +2 it has moved so far that it is really an interstitial beside a vacancy.", "This Cd has no valence electron left to give once the defect's charge is −2, so at +2 the further holes are on the host's atoms."], "on DD-RSH-CAM": ["Our DFT code then relaxed the perfect cell and eleven of the defect's structures in DD-RSH-CAM, on the same lattice. The perfect cell's atoms moved by up to 0.09 Å, which gained 0.27 eV, and the defect's structures were given the same moves beforehand. The valence-band top and the gap of 8.13 eV are DD-RSH-CAM's by our DFT code for the crystal's own cell, whose atoms were relaxed likewise, but on a k-mesh and with its symmetry kept. That narrowed the gap by 0.09 eV. DD-RSH-CAM's share of exact exchange falls from 100% at short range to 31% at long range, which is the inverse of the crystal's electronic permittivity, and is half way between at 0.3 Å.", "At each structure's end our DFT code searched for a lower electronic state, with the net spin free. The atoms were held in that search, so it can miss a state that is lower only once they have moved. For the states that count it found none more than 0.03 eV lower.", "At a charge of +4 the defect was also relaxed from the structure and spin that it has in HSE06, which gave no clearly lower state that it holds tightly.", "With r²SCAN, VASP also relaxed the states that are stable or nearly so in a larger supercell, of 160 atoms whose images lie 13.2 Å apart, and corrected them likewise. That changed their energies by +0.20 eV at +4, 0.00 eV at +2, −0.10 eV at −1, −0.19 eV at −2, −0.17 eV at −3 and +0.25 eV at −4. DD-RSH-CAM wasn't run in that cell, and its energies at those charges are given the same changes. A still larger cell might move a level by up to as much again, either way. Any other charge takes the change of the nearest one that was repeated without a trapped carrier. Where its own hole is spread and not trapped, that state takes the change of the one without it.", "As the Fermi level rises through the gap, the defect's charge goes from +4 to +2, then 0, then −1, then −2, then −4. (+4/+2) lies 0.93 eV above the valence-band top and 7.20 eV below the conduction-band bottom. It takes more than one electron at once (negative U), and there the charge +3 lies 0.42 eV higher. (+2/0) lies 1.70 eV above the valence-band top and 6.43 eV below the conduction-band bottom. It takes more than one electron at once, but there the charge +1 lies 0.09 eV higher, so near that a negative U isn't shown. (0/−1) lies 2.32 eV above the valence-band top and 5.80 eV below the conduction-band bottom. (−1/−2) lies 3.08 eV above the valence-band top and 5.05 eV below the conduction-band bottom. (−2/−4) lies 7.21 eV above the valence-band top and 0.91 eV below the conduction-band bottom. It takes more than one electron at once (negative U), and there the charge −3 lies 0.78 eV higher.", "Counting from the valence-band top, the study from r²SCAN's energies, in HSE06's gap of 6.6 eV, has (+4/+2) unsettled at 0.16 eV; (+2/−1) unsettled at 0.81 eV; (−1/−2) at 2.56 eV; (−2/−4) at 6.10 eV. That puts (−1/−2) 4.06 eV and (−2/−4) 0.52 eV below HSE06's conduction-band bottom. That study's energy at a charge of −1 isn't plain r²SCAN's, whose self-interaction tends to spread a carrier. The trapped hole's energy is taken from its orbital, as calculated in the same structure without that carrier. Not all of that study's levels are settled.", "At a charge of −2, it has 1 O at 2.02 Å and 3 N at 2.08 to 2.13 Å, where Si had 1 O at 1.61 Å and 3 N at 1.72 Å, and lies 0.3 Å off the site, and one O atom has moved 0.8 Å away from the defect's site. At a charge of −1, with one unpaired electron and 75% of the atoms' spin on one N, it has 1 O at 1.98 Å and 3 N at 2.06 to 2.26 Å, where Si had 1 O at 1.61 Å and 3 N at 1.72 Å, and lies 0.5 Å off the site, and one O atom has moved 0.9 Å away from the defect's site. At a charge of 0, with two unpaired electrons and 75% of the atoms' spin on two N, it has 1 O at 1.96 Å and 3 N at 2.10 to 2.24 Å, where Si had 1 O at 1.61 Å and 3 N at 1.72 Å, and lies 0.5 Å off the site, and one O atom has moved 0.9 Å away from the defect's site. At a charge of −4, it has 3 N at 2.18 to 2.28 Å and 1 Si at 2.47 Å, where Si had 1 O at 1.61 Å and 3 N at 1.72 Å (of which 1 O is now 3.22 Å away), and lies 0.8 Å off the site, and one O atom has moved 2.7 Å away from the defect's site. At a charge of +2, it has 1 O at 2.07 Å and 2 N at 2.15 to 2.45 Å, where Si had 1 O at 1.61 Å and 3 N at 1.72 Å (of which 2 N are now 3.50 to 3.84 Å away), and lies 2.1 Å off the site, and one N atom has moved 1.4 Å off its site, and two N have formed a bond of 1.22 Å.", "The defect's own relaxation in DD-RSH-CAM gained 0.38 eV at +4, 0.16 eV at +3, 0.11 eV at +2, 0.44 eV at +1, 0.49 eV at 0, 0.07 eV at −1, 0.06 eV at −2, 0.09 eV at −3 and 0.26 eV at −4. With self-interaction taken out, the study in r²SCAN traps a hole 2.56 eV from the valence-band top, at a charge of −1. Methods can differ by half an eV or more on such a carrier, even on one structure.", "At a charge of −1 the defect can capture an electron from the conduction-band bottom, which frees 5.05 eV. The atoms then move, by 2.5 amu^½ Å in mass-weighted distance, and give 1.18 eV to phonons, so the emission peaks at 3.87 eV. Of that relaxation, 0.30 eV is the correction for the cell's size, mostly for the ions' polarisation beyond it. The motion and its forces are only those within the cell. By the forces that set off that motion, the phonons' mean energy is 97 meV, and so the Huang–Rhys factor is 12. That makes the band 0.79 eV wide at half its height in the cold, and 0.81 eV at 300 K. The two states' parabolas cross 3.2 eV up, which is the classical barrier to capture without light. Any error in DD-RSH-CAM's gap passes into these energies. Stiff modes rule the phonons' mean energy, so the Huang–Rhys factor is a lower bound. This hybrid's light, as it's calculated here, wasn't checked against measurement.", "The search stops at a charge of −4, though the defect may have room for more electrons. So a level may be missing where the Fermi level is high.", "In the study in r²SCAN, the last hole at a charge of +4 is bound hardly more deeply, if at all, than one that traps itself in the perfect crystal, which gains 0.26 eV with its self-interaction avoided. So it may belong or pass to the host, and that charge may not be stable. In our tests on oxides of Zn, Cd or main-group metals, DD-RSH-CAM's gap was usually wider than the measured one, in nine of them by 0.7 eV on average. So this gap may be too wide, and levels may lie nearer one edge or both than is given.", "The search can miss holes that are trapped on separate anions, and the hybrid was given a further start for them only where its notes say so, on one choice of atoms. So a state with several holes may lie lower than any here, by some tenths of an eV or more, which would move or add levels on the valence band's side.", "At a charge of +2 it has moved so far that it is really an interstitial beside a vacancy.", "This Cd has no valence electron left to give once the defect's charge is −2, so at +2 the further holes are on the host's atoms."]}, "run_times": ["HSE06 single point, with a search for lower states, in our DFT code, 2 runs (80 atoms): 199 to 220 s each on 8 vCPUs (AMD EPYC, Intel Xeon).", "HSE06 relaxation, with a search for lower states, in our DFT code, 12 runs (80 atoms): 94 to 3,161 s each on 8 vCPUs (AMD EPYC, Intel Xeon).", "HSE06 band edges of the host in our DFT code (10 atoms): 11 s on 16 vCPUs (AMD EPYC).", "HSE06 relaxation of the host's own cell in our DFT code (10 atoms): 100 s on 8 vCPUs (Intel Xeon).", "HSE06 band edges of the host in our DFT code (10 atoms): 27 s on 8 vCPUs (Intel Xeon).", "DD-RSH-CAM single point, with a search for lower states, in our DFT code, 2 runs (80 atoms): 186 to 254 s each on 8 vCPUs (AMD EPYC, Intel Xeon).", "DD-RSH-CAM relaxation, with a search for lower states, in our DFT code, 13 runs (80 atoms): 207 to 1,967 s each on 8 vCPUs (AMD EPYC, Intel Xeon).", "DD-RSH-CAM band edges of the host in our DFT code (10 atoms): 16 s on 16 vCPUs (AMD EPYC).", "DD-RSH-CAM relaxation of the host's own cell in our DFT code (10 atoms): 52 s on 8 vCPUs (AMD EPYC).", "DD-RSH-CAM band edges of the host in our DFT code (10 atoms): 79 s on 8 vCPUs (Intel Xeon).", "HSE06 single point of a reference in our DFT code, 2 runs (2 atoms): 11 to 36 s each on 8 vCPUs (AMD EPYC).", "r²SCAN single point, with a search for lower states, in our DFT code, 6 runs (80 atoms): 37 to 101 s each on 8 vCPUs (AMD EPYC, Intel Xeon).", "r²SCAN single point of a reference in our DFT code, 2 runs (2 atoms): 3 s each on 8 vCPUs (AMD EPYC)."]}